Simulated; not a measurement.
{"formula": "CrWO4", "space_group": "Cmmm", "property": "thermal expansion", "method": {"name": "the quasi-harmonic approximation to first order (Grüneisen's relation), by finite displacements in r²SCAN+U", "program": "The DFT code for the forces and stresses, with our own scripts for the phonons and their sums", "known_error": "In our test of r²SCAN on 31 insulators without moments, mostly simple and all bonded in three dimensions, the mean coefficient near 300 K was typically 9% from the measured one, and nine in ten were within 20%, while the seven whose axes were compared, all uniaxial, were typically 1 × 10⁻⁶/K off along an axis and 4 at worst, which a crystal that expands more may exceed."}, "notes": ["The phonons are frozen waves at 6 special wavevectors, in supercells of up to 36 atoms, with the crystal pulled and pushed by up to 0.8%.", "The modes and the stiffness are kept as at 0 K, so above 300 K a real crystal's coefficient usually rises further than these do.", "The full quasi-harmonic approximation, which lets the crystal soften as it swells and here, as a simplification, takes each frequency as a straight line in the strain, tends to overshoot in insulators.", "The listed modes are at the volume of 0 K, and their Grüneisen parameters are for pressure from all sides. A single mode's is less sure than a group's, above all at a low frequency.", "Left out are defects, melting and other changes of phase, and any anharmonicity beyond the modes' shift with strain.", "The spins are held in their order of 0 K at every temperature, so the change of volume as that order is lost, as in Invar, is left out too, as is their heat capacity.", "Heat's excitation of an ion's low-lying d or f levels isn't calculated, so where such levels are unequally filled the axes can be far off.", "A mean coefficient is over the directions, and at one temperature unless a range is named. The bulk moduli are Reuss's bound. Those at 0 and 300 K are the static lattice's at those temperatures' volumes, so they have only the softening that comes from swelling. The modes are grouped by frequency, and their Grüneisen parameters are weighted by heat capacity. Those, the thermal pressures and any compliances are at the volume of 0 K with zero-point motion, and the mean coefficient is the thermal pressure over three times the modulus there.", "Wavevectors q are in the reciprocal axes of the conventional cell.", "The values leave out spin–orbit coupling.", "The remaining notes are on the crystal's structure and ground state.", "The gap in r²SCAN+U may be too narrow, but a U on Mo or W can also open a gap in a crystal that is really a metal.", "The magnetic orders were compared without spin–orbit coupling, which is strong on W, and can change which is lowest.", "r²SCAN+U can choose the wrong magnetic order, or give one to a crystal that really has none."], "caution": "Some of these results are doubtful; see the notes after them.", "values": {"mean_linear_expansion_at_300_K_1e-6_per_K": 3.6, "expansion_by_axis_at_300_K_1e-6_per_K": {"a": 2.5, "b": 3.6, "c": 4.8}, "thermal_pressure_by_axis_at_300_K_MPa_per_K": {"a": 2.2, "b": 2.5, "c": 3.4}, "compliances_at_0_K_per_TPa": {"S11": 2.01, "S22": 2.77, "S33": 2.66, "S12": 0.13, "S13": -0.65, "S23": -1.08}, "mean_linear_expansion_by_temperature_1e-6_per_K": {"100 K": null, "200 K": 2.4, "300 K": 3.6, "400 K": 4.4, "500 K": 4.8, "700 K": 5.2, "1000 K": 5.5, "1300 K": 5.6}, "mean_linear_expansion_from_300_to_1000_K_1e-6_per_K": 5.0, "fully_quasi_harmonic_expansion_at_300_K_1e-6_per_K": 3.7, "mean_gruneisen_parameter_at_300_K": 0.92, "mean_frequency_by_third_of_the_modes_cm-1": {"lowest": 195, "middle": 380, "highest": 637}, "gruneisen_parameter_by_third_of_the_modes": {"lowest": 0.5, "middle": 0.9, "highest": 1.7}, "part_of_mean_expansion_by_third_of_the_modes_1e-6_per_K": {"lowest": 0.8, "middle": 1.3, "highest": 1.5}, "thermal_pressure_at_300_K_MPa_per_K": 2.6, "zero_point_swelling_percent_of_volume": 0.61, "volume_at_300_K_Å3_per_atom": 10.77, "density_at_300_K_g_per_cm3": 7.71, "static_bulk_modulus_GPa": 242, "bulk_modulus_at_0_K_GPa": 236, "bulk_modulus_at_300_K_GPa": 235, "heat_capacity_at_constant_pressure_at_300_K_J_per_K_mol_atoms": 18.1, "specific_heat_at_300_K_J_per_g_K": 0.363, "calculated_wavevectors": [{"at": "q = (0, 0, 1/6)", "percent_of_zone": 16.7, "modes_as_cm-1_and_gruneisen_parameter": [[69, 0.1], [73, 0.6], [137, 1.1], [200, -2.19], [231, 1.01], [277, 0.95], [293, 0.25], [330, 0.76], [373, 1.08], [405, 0.16], [443, 1.9], [485, 1.68], [524, 1.96], [553, 1.99], [610, 1.81], [667, 1.88], [697, 1.19], [809, 1.36]]}, {"at": "q = (1/2, 1/2, 1/6)", "percent_of_zone": 33.3, "modes_as_cm-1_and_gruneisen_parameter": [[130, 0.4], [143, 0.8], [147, 1.2], [220, 0.54], [258, -0.87], [260, 1.26], [286, 0.68], [336, 0.83], [349, 0.33], [369, 2.17], [421, 0.53], [477, 1.52], [539, 1.58], [559, 1.72], [618, 1.84], [639, 1.98], [753, 1.53], [791, 1.35]]}, {"at": "q = (0, 1, 1/6)", "percent_of_zone": 16.7, "modes_as_cm-1_and_gruneisen_parameter": [[103, -0.2], [103, -0.7], [152, 0.5], [238, 0.56], [244, 0.67], [244, 1.82], [288, -0.24], [322, -0.59], [408, 0.66], [412, 2.18], [425, 1.04], [447, 1.84], [530, 1.92], [544, 1.67], [544, 2.02], [620, 1.7], [727, 1.68], [822, 1.28]]}, {"at": "q = (0, 0, 1/2)", "percent_of_zone": 8.3, "modes_as_cm-1_and_gruneisen_parameter": [[122, 1.0], [159, 0.6], [255, 0.35], [291, 2.01], [294, 0.99], [302, 0.53], [307, -0.2], [309, -0.51], [339, 0.02], [365, 1.94], [467, 1.26], [478, 1.59], [494, 1.23], [569, 2.19], [594, 2.43], [624, 1.47], [688, 1.87], [773, 1.3]]}, {"at": "q = (1/2, 1/2, 1/2)", "percent_of_zone": 16.7, "modes_as_cm-1_and_gruneisen_parameter": [[121, 0.9], [135, 1.3], [209, 0.17], [244, 0.87], [297, -0.11], [302, 0.27], [313, -0.09], [327, 0.58], [359, 1.7], [370, 1.96], [409, 1.39], [513, 1.24], [513, 1.59], [572, 1.77], [625, 1.78], [639, 2.03], [657, 1.98], [754, 1.22]]}, {"at": "q = (1, 0, 1/2)", "percent_of_zone": 8.3, "modes_as_cm-1_and_gruneisen_parameter": [[119, 0.4], [173, 0.6], [180, -1.96], [241, 0.52], [283, -0.78], [296, 0.75], [308, 1.75], [316, -0.18], [325, 1.7], [388, 1.38], [450, 1.48], [491, 0.96], [520, 1.22], [559, 1.86], [567, 2.19], [597, 2.45], [690, 1.83], [788, 1.29]]}]}, "structure": {"cell": {"a": 6.367, "b": 6.48, "c": 3.109}, "sites": [["Cr", "2a", 0, 0, 0], ["W", "2c", 0.5, 0, 0.5], ["O", "4h", 0.1997, 0, 0.5], ["O", "4i", 0, 0.305, 0]], "relaxed_in": "r²SCAN+U (U = 1 eV on Cr and 3 eV on W)", "starting_structure": "a calculated one from the Materials Project"}, "ground_state": {"method": "r²SCAN+U", "program": "dft", "energy_above_hull_meV_per_atom": 0, "magnetic_order": "ferromagnetic"}, "notes_on_the_results": {"notes": ["As a check, a set that samples the zone more coarsely (2 special wavevectors, in supercells of up to 36 atoms) gives a mean coefficient of 3.9 × 10⁻⁶/K and a mean Grüneisen parameter of 0.99, both at 300 K. Along an axis the two sets' coefficients differ by up to 0.4 × 10⁻⁶/K. Both sets were chosen by the learned potential PET-OMat, which gives 3.9 × 10⁻⁶/K for the mean coefficient at 300 K, on a structure that the potential relaxed and DFT didn't.", "At 100 K these wavevectors give a mean coefficient of 0.7 × 10⁻⁶/K, which may be far off and isn't counted as a result, since they stand poorly for the lowest modes.", "In the coarser set of wavevectors, the Grüneisen parameters of the groups of modes differ by up to 0.17, and their mean frequencies by up to 3%.", "Modes with a negative Grüneisen parameter cancel 9% of what the rest adds to the mean coefficient. In the coarser set that share is 4%.", "In DFT the crystal has no imaginary mode at the wavevectors that were calculated for these numbers, near the volume that zero-point motion gives it. It is stable throughout the zone in the learned potential PET-OMat, on a structure that the potential relaxed and DFT didn't.", "A separate calculation of its harmonic spectrum, by frozen waves, found no imaginary mode at its own wavevectors.", "The remaining notes are on the crystal's structure and ground state.", "The gap depends on the magnetic order: on the k-points of the final runs in r²SCAN+U, an order with opposed spins at +12.1 meV per Cr or W atom has a gap about 0.5 eV wider than the given order's.", "A U works against bonds between atoms of Mo or W, and favours moments in their place. In this crystal, atoms of Mo or W have moments, and their polyhedra share edges or faces. Not all such neighbours really bond. But if these do, their moments, their couplings and the gap may be false, and a form with shorter bonds may be more stable. An oxide may also seem much more stable than it is: of 36 with such moments, the U lowered the energy above the hull in 28, and by over 100 meV per atom in 11."]}, "run_times": {"this_property": ["The learned potential PET-OMat, relaxation, and quasi-harmonic phonons in supercells (6-atom unit cell): 73 s on 4 vCPUs (AMD EPYC).", "r²SCAN+U single point, 20 runs (6 atoms, 800 k-points, spin-polarised): 14 to 21 s each on 4 vCPUs (AMD EPYC), summing to 5.7 min.", "r²SCAN+U single point, 138 runs (spin-polarised): from 23 s (12 atoms, 448 k-points) to 3.7 min (36 atoms, 160 k-points) on 16 vCPUs (AMD EPYC), summing to 3.4 h.", "Together these used 55 vCPU-hours."]}}